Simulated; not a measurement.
{"formula": "Rb4LaCe3S8", "space_group": "R-3m", "property": "orbital make-up of the electronic states", "method": {"name": "r²SCAN+rVV10, with Löwdin's projections of the states", "program": "our DFT code", "known_error": "In our tests on 61 crystals, our DFT code and VASP agreed within 0.05 eV on a centre and 1 point on a share nine times in ten, but another choice of orbitals often changes a share by 10 to 60% of itself, and typically moves a centre by 0.1 eV, or by 0.3 for an early metal's d and 0.7 for a metal's p."}, "notes": ["Our DFT code projects the states on free atoms' orbitals, made orthogonal by Löwdin's method, and our own script averages over energy, so counts and shares are approximate.", "A shell's centre is the mean energy of the middle 80% of its filled states, over all its element's atoms, and its marks are the means around their 10% and 90% points. Its count includes its share of the bonds, so a formally empty shell has one too.", "Energies are from the valence-band top, and states are counted down to −12 eV, or −17 for Rb 4p, La 5d, Ce 5d and S 3p. A shell may have gaps between its marks, so its centre is a mean and needn't be a level. Weight in a distant band can pull a mark far out, and the centre too.", "The shares of the highest filled and the lowest empty state are means over any states that are degenerate with them. Those within 0.3 eV can differ, since a flatter band nearby can outweigh that state.", "The rest of the states lies in shells that aren't named, such as most elements' outer s, or in no orbital, as between the atoms. Most metals' empty p shells aren't projected on, so their neighbours' counts and shares take in part of that weight.", "The d shells of La and Ce are wide enough to take in part of the neighbours' states, so their weight in the filled states can be too high.", "The f shell of La is empty in the free atom, so its count is mixed in from other states, and its weight in the filled states depends much on the projection.", "These states are calculated without spin–orbit coupling, which would split Ce 4f and Rb 4p.", "The remaining notes are on the crystal's structure and ground state.", "r²SCAN leaves the 4f electron of trivalent Ce at the Fermi level, which can make an insulator a metal. A partly filled 4f shell has several states in r²SCAN, and a calculation can end in one that is up to 0.1 eV per atom above the lowest.", "r²SCAN+rVV10 can choose the wrong magnetic order, or give one to a crystal that really has none."], "caution": "The crystal's structure or ground state is in some doubt; see the notes after the results.", "structure": {"cell": {"a": 8.512, "c": 22.786}, "sites": [["Rb", "3a", 0, 0, 0], ["Rb", "9e", 0.5, 0, 0], ["La", "3b", 0, 0, 0.5], ["Ce", "9d", 0.5, 0, 0.5], ["S", "6c", 0, 0, 0.233], ["S", "18h", 0.1654, 0.8346, 0.1]], "relaxed_in": "r²SCAN+rVV10", "starting_structure": "a calculated one from the Alexandria database"}, "values": {"filled_shells": {"Rb 4p": {"electrons_per_atom": 6.0, "centre_eV": -11.78, "lower_mark_eV": -12.4, "upper_mark_eV": -11.5}, "La 5d": {"electrons_per_atom": 1.7, "centre_eV": null, "lower_mark_eV": null, "upper_mark_eV": -2.8}, "La 4f": {"electrons_per_atom": 0.2, "centre_eV": -2.52, "lower_mark_eV": -3.4, "upper_mark_eV": -2.2}, "Ce 5d": {"electrons_per_atom": 1.7, "centre_eV": null, "lower_mark_eV": null, "upper_mark_eV": -2.8}, "Ce 4f": {"electrons_per_atom": 1.2, "centre_eV": -0.31, "lower_mark_eV": -2.5, "upper_mark_eV": 0.0}, "S 3p": {"electrons_per_atom": 4.9, "centre_eV": -2.98, "lower_mark_eV": -3.8, "upper_mark_eV": -2.3}}, "shares_within_0.3_eV_of_the_valence_band_top_percent": {"Ce 4f": 99}, "shares_within_0.3_eV_of_the_conduction_band_bottom_percent": {"Ce 4f": 82, "Ce 5d": 9, "La 5d": 3, "S 3p": 2, "the rest": 4}, "shares_of_the_highest_filled_state_percent": {"Ce 4f": 100}, "shares_of_the_lowest_empty_state_percent": {"Ce 5d": 58, "La 5d": 14, "S 3p": 7, "the rest": 21}, "other_spins_edge_below_the_valence_band_top_eV": 2.04, "other_spins_edge_above_the_conduction_band_bottom_eV": 0.11, "top_and_bottom_have_opposite_spins": false}, "ground_state": {"method": "r²SCAN+rVV10", "program": "our DFT code", "energy_above_hull_meV_per_atom": 0, "magnetic_order": "ferromagnetic", "kind_of_order_is_decided_in_this_method": false}, "notes_on_the_results": {"notes": ["Part of La 5d lies far down, among the s bands, which pull its lower mark down to −12.6 eV, and can pull its centre too, which comes out at −4.28 eV, so neither is given as a value.", "Part of Ce 5d lies far down, among the s bands, which pull its lower mark down to −12.6 eV, and can pull its centre too, which comes out at −4.28 eV, so neither is given as a value.", "The highest energy at which Rb 4p holds most of the states is −11.25 eV, and the next band begins 6.90 eV above that.", "The remaining notes are on the crystal's structure and ground state.", "The magnetic order is undecided, since the lowest states are too close to rank with confidence.", "Beside the open 4f shell of trivalent Ce, the gap in r²SCAN+rVV10 usually opens at the 4f levels, and one of this size was typically a third of HSE06's in our tests."]}, "run_times": {"this_property": ["Our DFT code, r²SCAN+rVV10 single point with density of states (16 atoms, 4×4×4 k-mesh, 8×8×8 k-mesh for the density of states, spin-polarised): 2.7 min on 16 vCPUs (Intel Xeon)."]}}